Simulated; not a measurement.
{"formula": "EuB2S4", "space_group": "P2_1/c", "property": "band gap", "method": {"name": "HSE06, without phonons or spin–orbit coupling", "program": "our DFT code", "known_error": "In our tests on three rock-salt chalcogenides of divalent europium, HSE06's gap was 1 to 1.5 eV narrower than the measured one, and we have no test on its other compounds."}, "notes": ["The least direct gap is taken within one spin.", "With divalent europium this gap depends on the code: VASP's is usually about 0.3 eV narrower than our DFT code's.", "HSE06's band edges were sought on its k-mesh, at points where the ground state's bands lie at or near their edges, and where its own levels pointed to a narrower gap. So a place that symmetry doesn't fix is usually taken from those bands, and is only rough.", "HSE06 with spin–orbit coupling isn't set up here for magnets.", "Coordinates of k are in the reciprocal axes of the conventional cell.", "The remaining notes are on the crystal's structure and ground state.", "r²SCAN can make the volume of a compound of divalent Eu 5% too small.", "r²SCAN puts europium's filled 4f states too high, so the real gap may be much wider than r²SCAN's.", "r²SCAN can choose the wrong magnetic order, or give one to a crystal that really has none."], "values": {"band_gap_eV": 2.93, "gap_type": "indirect", "valence_top_at": "near k = (0.08, 0, 0.42)", "conduction_bottom_at": "Γ", "least_direct_gap_eV": 2.97, "least_direct_gap_at": "Γ", "band_gap_with_spin_orbit_eV": null}, "structure": {"cell": {"a": 6.427, "b": 14.094, "c": 6.101, "beta": 109.85}, "sites": [["Eu", "4e", 0.189, 0.1032, 0.3007], ["B", "4e", 0.2697, 0.7273, 0.8247], ["B", "4e", 0.4671, 0.5836, 0.5729], ["S", "4e", 0.0821, 0.7395, 0.0106], ["S", "4e", 0.2629, 0.0067, 0.8584], ["S", "4e", 0.3728, 0.5984, 0.8365], ["S", "4e", 0.4696, 0.1963, 0.0566]], "relaxed_in": "r²SCAN", "starting_structure": "a measured one from the Crystallography Open Database"}, "ground_state": {"method": "r²SCAN", "program": "our DFT code", "energy_above_hull_meV_per_atom": 0, "band_gap_eV": 1.0, "magnetic_order": "ferromagnetic"}, "notes_on_the_results": {"notes": ["Both edges belong to the majority spin."]}, "run_times": {"this_property": ["Our DFT code, HSE06 single point with band energies (28 atoms, 16 k-points, bands at 6 k-points, spin-polarised): 58 s on 32 vCPUs (AMD EPYC)."]}}